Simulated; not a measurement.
{"formula": "Ti6BiSb", "space_group": "Amm2", "property": "Mössbauer parameters", "of": {"nucleus": "121Sb"}, "method": {"name": "r²SCAN", "program": "dft", "known_error": "In our tests its isomer shifts missed 16 measured ones by 0.5 mm/s on average, and its quadrupole couplings missed 83 measured ones of various elements, three of them Sb's, by 10% in the median."}, "notes": ["The parameters are for atoms at rest. Velocities are for the γ ray of 37.13 keV. The coupling is eQVzz, for the ground level's tabulated quadrupole moment Q of −543 mb (Stone, IAEA, INDC(NDS)-0833, 2021).", "The hyperfine field rests on the calculated magnetic order, leaves out its orbital and dipolar parts, and isn't given as a value. At Sb in Pd₂MnSb it was 15% too large (Phys. Rev. C 13, OSTI 7362589).", "The isomer shift is against InSb, from the density at the nucleus by a straight line that is fitted to the measured shifts of 16 sites. In our tests that line put InSb itself at +0.47 mm/s, and not at zero. How well it ranks similar crystals hasn't been tested.", "Spin–orbit coupling is left out, which can move the gradients at and beside Bi and Sb. In our tests it moved some heavy elements' by next to nothing, and Bi's in Bi₂Se₃ by over half.", "The gradients are those of the magnetic state, whose order, uneven filling of the orbitals or slight distortion can give a site a gradient or an asymmetry that the structure's symmetry forbids.", "The remaining notes are on the crystal's structure and ground state.", "r²SCAN can give a metal moments that are too large, or that the real one lacks, and can choose the wrong order."], "caution": "The crystal's structure or ground state is in some doubt; see the notes after the results.", "structure": {"cell": {"a": 4.778, "b": 6.21, "c": 9.827}, "sites": [["Ti", "2a", 0, 0, 0], ["Ti", "2b", 0.5, 0, 0.2598], ["Ti", "4d", 0, 0.2349, 0.724], ["Ti", "4e", 0.5, 0.242, 0.5384], ["Bi", "2a", 0, 0, 0.4615], ["Sb", "2b", 0.5, 0, 0.7985]], "relaxed_in": "r²SCAN", "starting_structure": "a calculated one from the Alexandria database"}, "values": {"sites": {"Sb": {"isomer_shift_mm_per_s": 2.75, "quadrupole_coupling_mm_per_s": -1.51, "Vzz_1e21_V_per_m2": 3.45, "asymmetry": 0.3, "Vzz_axis": "towards a neighbouring Ti", "contact_hyperfine_field_T": null}}}, "ground_state": {"method": "r²SCAN", "program": "dft", "energy_above_hull_meV_per_atom": 27, "magnetic_order": "antiferromagnetic"}, "notes_on_the_results": {"notes": ["At Sb the calculation gives a contact hyperfine field of size 1.3 T.", "By Löwdin's projections, Sb's valence shell holds 1.52 s and 3.93 p electrons, of which the p orbital along the axis of Vzz holds 1.30 electrons, and the two across it 1.31 each on average. These counts move charge from anions to cations, so they compare only between sites with like neighbours, and to about 0.03 electron. In our tests an imbalance of under 0.2 electron followed the gradient poorly. In a few test crystals an s electron was worth about −19 mm/s of shift, and a p electron +1.", "The remaining notes are on the crystal's structure and ground state.", "Another structure of this formula, one from our own calculations in space group F4_132, lies 18 meV per atom below the crystal.", "In its magnetic order, a distortion strains the crystal by up to 1.2% and shifts atoms by up to 0.05 Å, which is averaged out in the structure that is given."]}, "run_times": {"this_property": ["r²SCAN single point with electric field gradients, 2 runs (16 atoms, spin-polarised): 5.5 min (320 k-points) and 11 min (630 k-points) on 16 vCPUs (Intel Xeon).", "r²SCAN single point (16 atoms, 336 k-points, spin-polarised): 3.3 min on 16 vCPUs (AMD EPYC).", "Together these used 5.3 vCPU-hours."]}}